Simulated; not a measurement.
{"formula": "Ti8VSi2", "space_group": "C2/m", "property": "magnetic ground state among collinear orders", "method": {"name": "r²SCAN", "program": "dft", "known_error": "On metals of V to Ni other than oxides and halides in our tests, it told rightly whether a magnet has a net moment or is an antiferromagnet in 82 of 96, made strong magnets' net moments 14% too large on average, and gave moments to 13 of 22 that have no magnetic order. Its competing phases and elements may have used any of our builds. Put on one zero, their energies agreed within 0.13 meV per atom in nine of ten, but about one magnetic run in fifty ended in another state."}, "notes": ["The moments are spins alone, and a site's is that within a sphere whose radius is about 0.4 of its atom's shortest bond.", "A label such as Ti1 counts that element's sites, in the structure's order.", "Plain r²SCAN's moments in the antiferromagnetic metals that we tested were about right where the measured ones are large, but 1 to 2 μB too high where those are about 2 μB or less. Plain r²SCAN also gives moments, small or large, to many metals that have no magnetic order."], "caution": "Some of these results are doubtful; see the notes after them.", "values": {"magnetic_order": "antiferromagnetic", "kind_of_order_is_decided_in_this_method": true, "net_moment_μB_per_formula_unit": 0.0, "site_moments_μB": {"Ti1": [0.23, -0.23], "Ti2": [0.4, -0.4], "Ti3": [0.07, -0.07], "V": [1.55, -1.55]}, "list_of_orders": [{"order": "the ground state's order (spins opposed in all of the V–V pairs at 3.93 Å, all at 6.80 Å and half at 7.60 Å)", "energy_meV_per_magnetic_atom": -35}, {"order": "spins opposed in none of the V–V pairs at 3.93 Å, all at 6.80 Å and all at 7.60 Å", "energy_meV_per_magnetic_atom": -33}, {"order": "spins opposed in none of the V–V pairs at 3.93 Å, none at 6.80 Å and all at 7.60 Å", "energy_meV_per_magnetic_atom": -28}, {"order": "spins opposed in none of the V–V pairs at 3.93 Å, all at 6.80 Å and none at 7.60 Å", "energy_meV_per_magnetic_atom": -23}, {"order": "parallel spins on V", "energy_meV_per_magnetic_atom": 0}]}, "structure": {"cell": {"a": 14.888, "b": 3.858, "c": 6.829, "beta": 114.53}, "sites": [["Ti", "4i", 0.0865, 0, 0.4601], ["Ti", "4i", 0.1752, 0, 0.9246], ["Ti", "4i", 0.3237, 0, 0.7273], ["Ti", "4i", 0.4637, 0, 0.2154], ["V", "2a", 0, 0, 0], ["Si", "4i", 0.3046, 0, 0.3259]], "relaxed_in": "r²SCAN", "starting_structure": "a calculated one from the Alexandria database"}, "ground_state": {"method": "r²SCAN", "program": "dft", "energy_above_hull_meV_per_atom": 103}, "notes_on_the_results": {"notes": ["By their coarse meshes of k-points, the list's energies can be several meV off.", "Spins are opposed in all of the V–V pairs at 3.86 Å. The spins form alternating (1 1 −1) layers, 3.4 Å apart.", "This is the lowest state found from seven collinear starts. The list's distances and energies, per V, are from rougher runs with fewer k-points, on the structure relaxed from parallel spins. With the two compared states relaxed and with the full k-points, this state lies 50 meV per V below the state whose large V spins are parallel. The list leaves out further states, from −22 up.", "By our own fit to the orders' energies, the couplings compete. So a non-collinear order, which this search leaves out, may be lower."]}}